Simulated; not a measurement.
{"formula": "Mn3SnN", "space_group": "Pm-3m", "property": "magnetocrystalline anisotropy and orbital moments", "method": {"name": "r²SCAN with spin–orbit coupling, in the projected form, by second variation, summed by tetrahedra, without the spins' canting", "program": "dft", "known_error": "On 20 ferromagnetic metals in our tests, given their measured structures and orders, it had the measured easy direction for 16 and the anisotropy constant within a factor of two for 10, but another order can reverse its sign. r²SCAN has no unique form for spins that can tilt. On 60 random magnets with small cells, in the DFT code but with smearing, older PAW data and coarser k-meshes, the spin–orbit part in its multicollinear form, which we trust less, differed from the projected form's by a median of 21%, and had the other sign for 6."}, "notes": ["In the calculated order, spins are opposed in half of the Mn–Mn pairs at 2.89 Å and in all at 4.09 Å. The real crystal's pattern can be another.", "The anisotropy is for 0 K, and includes the dipolar energy. We haven't tested the orbital moments against measurements.", "The remaining notes are on the crystal's structure and ground state.", "A non-collinear magnetic order, of which none was calculated, may be lower.", "r²SCAN can give a metal moments that are too large, or that the real one lacks, and can choose the wrong order.", "r²SCAN's large moments on Mn made several metals' volumes over 5% too large in our tests."], "caution": "Some of these results are doubtful; see the notes after them.", "values": {"anisotropy_constant_MJ_per_m3": -1.0, "anisotropy_energy_meV_per_magnetic_atom": -0.14, "easy_plane_at_right_angles_to": "[111]", "direction_is_clear_of_the_k_point_error": true, "orbital_moments_μB": {"spins along [111]": {"Mn": 0.019}, "spins along [1 −1 0]": {"Mn": 0.013}}}, "structure": {"cell": {"a": 4.087}, "sites": [["Mn", "3c", 0, 0.5, 0.5], ["Sn", "1a", 0, 0, 0], ["N", "1b", 0.5, 0.5, 0.5]], "relaxed_in": "r²SCAN", "starting_structure": "a calculated one from the Materials Project"}, "ground_state": {"method": "r²SCAN", "program": "dft", "energy_above_hull_meV_per_atom": 0, "magnetic_order": "antiferromagnetic", "kind_of_order_is_decided_in_this_method": false}, "notes_on_the_results": {"notes": ["Spin–orbit coupling is added to the collinear state by second variation. In r²SCAN the spin moments within atomic spheres are Mn ±3.17 μB.", "The spins lie in the plane at right angles to [111]. Along [111] they cost 0.141 meV per magnetic atom more, so K = −1.00 MJ/m³, to within about 0.02 from the k-points and how they are summed. The order has less symmetry than the crystal, and these directions are for one of its domains.", "In meV per magnetic atom, the energy along [1 −1 0] less that along [111] is made of +0.007 from spin–orbit coupling in second variation with smearing, −0.005 from removing the smearing and −0.142 from the dipolar fields between the atoms (without a sample's shape). Half the change in each element's spin–orbit energy is Mn +0.117, Sn −0.107, N +0.001. That splits what two elements cause together equally between them, and would add up to the first part if second order were exact. The shares leave out what removing the smearing adds, so they are at best a rough guide to which element causes the anisotropy.", "Orbital moments are means over a site's atoms, projected on orthogonalised (Löwdin) atomic orbitals, in second variation, and positive where parallel to the atom's spin.", "The elements' parts nearly cancel, so second variation may be far off a self-consistent result.", "The dipolar part is summed over the spin density of the run without spin–orbit coupling. It leaves out each atom's field on itself, taking an atom to be all the points that lie nearest to it. With touching spheres as the atoms, it would be −0.135 meV per magnetic atom, in place of −0.142.", "In its projected form, r²SCAN sees the spin density only along the direction that is being tested, so a tilt of the spins away from that direction has no exchange field. Symmetry lets the spins cant when they lie along some of these directions. The projected form leaves out the energy of that canting, which can exceed the whole anisotropy, and reverse its sign.", "By the DFT code's own check, second variation's spin–orbit part may be off even in sign, through terms of higher order in the coupling or too coarse a k-mesh.", "The finest k-mesh has 2,744 points. The directions' energies are summed on it by tetrahedra, which have no smearing but converge more slowly with the k-mesh. The density, the spin and orbital moments and the elements' shares have a Gaussian smearing of 0.1 eV. The PAW data and the cutoff, of 561 eV, are the defaults of the DFT code.", "The remaining notes are on the crystal's structure and ground state.", "The magnetic order is undecided, since the lowest states are too close to rank with confidence.", "In its magnetic order, a distortion strains the crystal by up to 2.7%, which is averaged out in the structure that is given."]}, "run_times": {"this_property": ["r²SCAN single point (10 atoms, 7×7×7 k-mesh, spin-polarised): 12 s on 4 vCPUs (Intel Xeon).", "NumPy and SciPy, dipolar sum over the spin density: 4 s on 4 vCPUs (Intel Xeon).", "r²SCAN single point with force-theorem magnetic anisotropy, continued from the converged state (10 atoms, 7×7×7 k-mesh, 14×14×14 k-mesh for the non-self-consistent bands, spin-polarised): 3.5 min on 4 vCPUs (Intel Xeon).", "Together these used 15 vCPU-minutes."]}}